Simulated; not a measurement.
{"formula": "Rb2OsCl4F2", "space_group": "I4/mmm", "property": "orbital make-up of the electronic states", "method": {"name": "r²SCAN+rVV10, with Löwdin's projections of the states", "program": "our DFT code", "known_error": "In our tests on 61 crystals, our DFT code and VASP agreed within 0.05 eV on a centre and 1 point on a share nine times in ten, but another choice of orbitals often changes a share by 10 to 60% of itself, and typically moves a centre by 0.1 eV, or by 0.3 for an early metal's d and 0.7 for a metal's p."}, "notes": ["Our DFT code projects the states on free atoms' orbitals, made orthogonal by Löwdin's method, and our own script averages over energy, so counts and shares are approximate.", "A shell's centre is the mean energy of the middle 80% of its filled states, over all its element's atoms, and its marks are the means around their 10% and 90% points. Its count includes its share of the bonds, so a formally empty shell has one too.", "What a shell has below the lowest energy that is counted, as in the 2s bands of N, O and F, is left out, so its count can be short.", "Energies are from the valence-band top, and states are counted down to −12 eV, or −17 for Rb 4p. A shell may have gaps between its marks, so its centre is a mean and needn't be a level. Weight in a distant band can pull a mark far out, and the centre too.", "The shares of the highest filled and the lowest empty state are means over any states that are degenerate with them. Those within 0.3 eV can differ, since a flatter band nearby can outweigh that state.", "The rest of the states lies in shells that aren't named, such as most elements' outer s, or in no orbital, as between the atoms. Most metals' empty p shells aren't projected on, so their neighbours' counts and shares take in part of that weight.", "These states are calculated without spin–orbit coupling, which would split Os 5d and Rb 4p.", "The remaining notes are on the crystal's structure and ground state.", "Without a U, the gap in r²SCAN+rVV10 of a compound with moments on an open d shell can be several times too narrow.", "With spin–orbit coupling a gap in r²SCAN+rVV10 is usually too narrow, so it needn't be nearer the real one than the gap without.", "The magnetic orders were compared without spin–orbit coupling, which is strong on Os, and can change which is lowest.", "r²SCAN+rVV10 can choose the wrong magnetic order, or give one to a crystal that really has none."], "caution": "The crystal's structure or ground state is in some doubt; see the notes after the results.", "values": {"filled_shells": {"Rb 4p": {"electrons_per_atom": 6.0, "centre_eV": -10.19, "lower_mark_eV": -10.3, "upper_mark_eV": -10.1}, "Os 5d": {"electrons_per_atom": 5.8, "centre_eV": -3.65, "lower_mark_eV": -6.8, "upper_mark_eV": -0.5}, "Cl 3p": {"electrons_per_atom": 5.5, "centre_eV": -3.36, "lower_mark_eV": -5.5, "upper_mark_eV": -2.0}, "F 2p": {"electrons_per_atom": 5.5, "centre_eV": -5.32, "lower_mark_eV": -7.2, "upper_mark_eV": -3.1}}, "shares_within_0.3_eV_of_the_valence_band_top_percent": {"Os 5d": 64, "Cl 3p": 33, "the rest": 2}, "shares_within_0.3_eV_of_the_conduction_band_bottom_percent": {"Os 5d": 74, "F 2p": 14, "Cl 3p": 9, "the rest": 2}, "shares_of_the_highest_filled_state_percent": {"Os 5d": 63, "Cl 3p": 36, "the rest": 1}, "shares_of_the_lowest_empty_state_percent": {"Os 5d": 75, "F 2p": 14, "Cl 3p": 8, "the rest": 3}}, "structure": {"cell": {"a": 6.951, "c": 9.116}, "sites": [["Rb", "4d", 0, 0.5, 0.25], ["Os", "2a", 0, 0, 0], ["Cl", "8h", 0.2396, 0.2396, 0], ["F", "4e", 0, 0, 0.2094]], "relaxed_in": "r²SCAN+rVV10", "starting_structure": "a calculated one, made by putting other elements into a structure from the Materials Project or the Crystallography Open Database and relaxing it with the learned potential PET-OMat"}, "ground_state": {"method": "r²SCAN+rVV10", "program": "our DFT code", "energy_above_hull_meV_per_atom": 7, "magnetic_order": "antiferromagnetic"}, "notes_on_the_results": {"notes": ["The highest energy at which Rb 4p holds most of the states is −10.07 eV, and the next band begins 2.50 eV above that.", "The remaining notes are on the crystal's structure and ground state.", "By the formula's charges, its Os has four 5d electrons, and in an octahedron spin–orbit coupling usually leaves such an ion with no moment (J = 0). So the real crystal may well have no moments on Os, and no order of them. In our tests K₂OsBr₆ and Ba₂YIrO₆ kept their moments even with the coupling, though both are really non-magnetic (Warzanowski et al., doi:10.1103/PhysRevB.108.125120, 2023; and Hammerath et al., arXiv:1707.06027, 2017)."]}, "run_times": {"this_property": ["Our DFT code, r²SCAN+rVV10 single point with density of states (18 atoms, 100 k-points, 384-point k-mesh for the density of states, spin-polarised): 46 s on 16 vCPUs (AMD EPYC)."]}}